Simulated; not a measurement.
{"material": "amorphous Ti₀.₈Ta₀.₂O₂.₁ on Si", "family": "amorphous insulators on silicon, germanium and other cubic channels", "design": {"channel": "Si", "host": "Ti", "guest": "Ta", "share": 0.2, "nitrogen": 0}, "what": "one periodic stack of amorphous Ti₀.₈Ta₀.₂O₂.₁ and Si(001), with two interfaces", "formula": "Ta8Ti32O100Si88", "method": "A stack is periodic, with two abrupt interfaces on Si(001), and has no native oxide, interlayer, hydrogen or fixed charge. The insulator has just enough extra anions to take the electrons of the faces' cut bonds. The insulator was melted and quenched between the faces by the learned potential PET-MAD, with every mass set to 25 u, under restraints that keep the channel whole, its back bonds free of anions, the anions apart and the film unpolarised. Then r²SCAN relaxed it for up to about eight steps at one k-point, with the channel's inner planes held, and lined up the two sides by the potentials at their atoms. The insulator's edges are medians over 6 cells of the glass alone, which PET-MAD quenched and r²SCAN relaxed. They are from PBE0 with 1/ε∞ of exact exchange, in one snapshot of PET-MAD's zero-point and 300 K vibrations. The channel's edges are HSE06's at r²SCAN's lattice, with the valence edge raised as spin–orbit coupling raises r²SCAN's. The code is our DFT code, but for the channel's lattice and spin–orbit shift and the glass's ε∞, which are VASP's.", "check_against_measurements": {"summary": "This method failed its check, against internal photoemission from one group on 12 channels and photoemission from seven groups on silicon. Between channels, a change in the insulator's conduction edge over the channel's valence edge was 0.68 eV off (root mean square), where 0.5 was allowed and predicting no change gives 0.70. A change of insulator was 0.69 eV off for electrons, against 0.64, and 0.87 for holes, against 0.92. Without silica, both were about twice as far off as predicting no change. Against internal photoemission, the conduction edges of insulators other than silica lay 0.5 eV too low on silicon, on average, and 0.5 eV too high on germanium. Barriers for holes were 0.7 eV too high on average, and Al₂O₃'s and HfO₂'s on silicon 0.9 to 2.3 eV too high. Nine of the alloy channels weren't compared, SiGe among them. The channel's gap, which the barrier for electrons subtracts, is unchecked, as are the density, the permittivity and the bonds.", "properties": {}}, "caveats": ["The potential feels no long-range field, and it sets where the ions near the interface end up, and so the interface's dipole. Melting eight pairs again in r²SCAN moved their mean barriers by up to 0.7 eV, and the standard errors leave that out.", "A stack has a gap if r²SCAN gives it over 0.3 eV at its one k-point. The others are averaged in, and the mean is unsound if they are the majority.", "By our own rule, a cell is partly crystallised if its cations' strongest Bragg peak is over half a perfect crystal's. Glassy ones have 0.15 to 0.4 of it, and some lie between.", "The hybrid's gaps of these glasses can miss those of real films by about 2 eV either way. Silica's is 9.9 eV against a measured 8.9 (Afanas'ev and Stesmans, 2000)."], "against_photoemission": "This very pair wasn't compared. In the check's TiO₂ on Si, the barrier for holes is 1.13 eV above one group's measured value. This design may miss by another amount.", "this_stack": {"electron_barrier_ev": 0.205, "hole_barrier_ev": 3.545, "r2scan_gap_at_one_k_point_ev": 0.162}, "mean_of_all_stacks": {"electron_barrier_ev": 0.343, "hole_barrier_ev": 3.406, "percent_with_a_gap": 50.0}, "partly_crystallised": false, "strongest_bragg_peak_of_the_cations": 0.232, "mean_atom_of_the_channel_faces": {"bonds_to_insulator_anions": 2.0, "bonds_to_insulator_cations": 0.0, "bonds_along_the_face": 0.0, "share_with_under_four_bonds": 0.0}, "largest_force_left_ev_angstrom": 0.037, "quench_ps": 14.1, "structure_from_learned_potential": {"lattice_angstrom": [[10.88, 0.0, 0.0], [0.0, 10.88, 0.0], [0.0, 0.0, 31.666]], "sites_fractional": [["Si", 0.9811, 0.9645, 0.4316], ["Si", 0.2745, 0.2508, 0.4341], ["Si", 0.9728, 0.4778, 0.4295], ["Si", 0.2698, 0.755, 0.4344], ["Si", 0.4723, 0.9675, 0.433], ["Si", 0.7682, 0.2703, 0.431], ["Si", 0.4818, 0.4651, 0.4284], ["Si", 0.7775, 0.7495, 0.4302], ["Si", 0.1262, 0.3655, 0.3921], ["Si", 0.3744, 0.1134, 0.3875], ["Si", 0.1278, 0.8637, 0.3887], ["Si", 0.3746, 0.6168, 0.3889], ["Si", 0.6268, 0.3676, 0.3853], ["Si", 0.8769, 0.1196, 0.391], ["Si", 0.6228, 0.8625, 0.3917], ["Si", 0.8752, 0.6155, 0.3829], ["Si", 0.9999, 0.2461, 0.3462], ["Si", 0.2455, 0.9951, 0.3445], ["Si", 0.0016, 0.7469, 0.3434], ["Si", 0.245, 0.4954, 0.346], ["Si", 0.4974, 0.243, 0.344], ["Si", 0.746, 0.9967, 0.3471], ["Si", 0.4987, 0.7448, 0.3454], ["Si", 0.7449, 0.4965, 0.3421], ["Si", 0.125, 0.125, 0.3006], ["Si", 0.375, 0.375, 0.3006], ["Si", 0.125, 0.625, 0.3006], ["Si", 0.375, 0.875, 0.3006], ["Si", 0.625, 0.125, 0.3006], ["Si", 0.875, 0.375, 0.3006], ["Si", 0.625, 0.625, 0.3006], ["Si", 0.875, 0.875, 0.3006], ["Si", 0.0, 0.0, 0.2577], ["Si", 0.25, 0.25, 0.2577], ["Si", 0.0, 0.5, 0.2577], ["Si", 0.25, 0.75, 0.2577], ["Si", 0.5, 0.0, 0.2577], ["Si", 0.75, 0.25, 0.2577], ["Si", 0.5, 0.5, 0.2577], ["Si", 0.75, 0.75, 0.2577], ["Si", 0.125, 0.375, 0.2147], ["Si", 0.375, 0.125, 0.2147], ["Si", 0.125, 0.875, 0.2147], ["Si", 0.375, 0.625, 0.2147], ["Si", 0.625, 0.375, 0.2147], ["Si", 0.875, 0.125, 0.2147], ["Si", 0.625, 0.875, 0.2147], ["Si", 0.875, 0.625, 0.2147], ["Si", 0.0, 0.25, 0.1718], ["Si", 0.25, 0.0, 0.1718], ["Si", 0.0, 0.75, 0.1718], ["Si", 0.25, 0.5, 0.1718], ["Si", 0.5, 0.25, 0.1718], ["Si", 0.75, 0.0, 0.1718], ["Si", 0.5, 0.75, 0.1718], ["Si", 0.75, 0.5, 0.1718], ["Si", 0.125, 0.125, 0.1288], ["Si", 0.375, 0.375, 0.1288], ["Si", 0.125, 0.625, 0.1288], ["Si", 0.375, 0.875, 0.1288], ["Si", 0.625, 0.125, 0.1288], ["Si", 0.875, 0.375, 0.1288], ["Si", 0.625, 0.625, 0.1288], ["Si", 0.875, 0.875, 0.1288], ["Si", 0.0024, 0.9993, 0.0875], ["Si", 0.2461, 0.2559, 0.0869], ["Si", 0.9986, 0.5014, 0.0851], ["Si", 0.2516, 0.7502, 0.0844], ["Si", 0.4991, 0.0021, 0.0846], ["Si", 0.7481, 0.2528, 0.0839], ["Si", 0.5017, 0.5007, 0.0839], ["Si", 0.7438, 0.7545, 0.0872], ["Si", 0.129, 0.383, 0.0416], ["Si", 0.3712, 0.1331, 0.0447], ["Si", 0.1288, 0.8817, 0.0431], ["Si", 0.3778, 0.6283, 0.0402], ["Si", 0.6276, 0.3785, 0.0378], ["Si", 0.88, 0.1237, 0.0451], ["Si", 0.6264, 0.8785, 0.0414], ["Si", 0.868, 0.6303, 0.0458], ["Si", 0.0219, 0.232, 0.0037], ["Si", 0.2302, 0.032, 0.0005], ["Si", 0.9802, 0.7703, 0.0061], ["Si", 0.273, 0.486, 0.9959], ["Si", 0.4722, 0.2714, 0.9996], ["Si", 0.7817, 0.9789, 0.0016], ["Si", 0.5198, 0.7385, 0.9971], ["Si", 0.732, 0.5356, 0.997], ["O", 0.1581, 0.04, 0.8485], ["Ti", 0.2128, 0.2548, 0.7552], ["O", 0.494, 0.3823, 0.7931], ["O", 0.7918, 0.556, 0.5562], ["O", 0.5341, 0.4597, 0.5614], ["O", 0.7839, 0.8633, 0.5924], ["Ta", 0.1848, 0.7381, 0.6199], ["Ti", 0.5155, 0.5181, 0.761], ["O", 0.7822, 0.6138, 0.6479], ["O", 0.0425, 0.4587, 0.9101], ["O", 0.6078, 0.1698, 0.7647], ["O", 0.3693, 0.2356, 0.738], ["O", 0.5855, 0.681, 0.6079], ["O", 0.5303, 0.495, 0.476], ["O", 0.6062, 0.6054, 0.8807], ["O", 0.3792, 0.7561, 0.8629], ["Ti", 0.2887, 0.1342, 0.5348], ["O", 0.485, 0.9135, 0.7609], ["O", 0.5153, 0.1962, 0.9579], ["Ti", 0.7828, 0.6826, 0.7854], ["O", 0.7739, 0.6767, 0.4751], ["Ta", 0.0094, 0.5103, 0.7566], ["O", 0.728, 0.8002, 0.9145], ["O", 0.583, 0.4848, 0.6499], ["Ti", 0.4149, 0.9184, 0.8217], ["O", 0.0294, 0.423, 0.8108], ["O", 0.5775, 0.8472, 0.8365], ["O", 0.4535, 0.2275, 0.866], ["O", 0.9225, 0.699, 0.7425], ["O", 0.3353, 0.6474, 0.6402], ["O", 0.6665, 0.15, 0.5704], ["O", 0.9509, 0.2935, 0.964], ["O", 0.1119, 0.7594, 0.8526], ["O", 0.8836, 0.8745, 0.9874], ["O", 0.0455, 0.6803, 0.9726], ["Ti", 0.9094, 0.9037, 0.7368], ["O", 0.2801, 0.8415, 0.7972], ["Ta", 0.466, 0.0547, 0.6378], ["O", 0.5895, 0.025, 0.7028], ["O", 0.2007, 0.5414, 0.8614], ["O", 0.3819, 0.3564, 0.4429], ["Ti", 0.2967, 0.1533, 0.8571], ["O", 0.6559, 0.0465, 0.8773], ["Ti", 0.1746, 0.5799, 0.5205], ["O", 0.5728, 0.9252, 0.6257], ["O", 0.9526, 0.289, 0.8676], ["O", 0.9152, 0.2769, 0.5517], ["O", 0.6602, 0.4795, 0.729], ["O", 0.7002, 0.2906, 0.8343], ["Ti", 0.7836, 0.626, 0.8978], ["O", 0.6162, 0.6425, 0.7878], ["O", 0.458, 0.2329, 0.5235], ["O", 0.3704, 0.8627, 0.4453], ["O", 0.1686, 0.2072, 0.5641], ["O", 0.9953, 0.9168, 0.785], ["Ti", 0.8001, 0.0184, 0.5695], ["O", 0.7353, 0.0063, 0.5168], ["O", 0.901, 0.9495, 0.8645], ["Ti", 0.9168, 0.4193, 0.5766], ["Ti", 0.8473, 0.3658, 0.8245], ["Ti", 0.6438, 0.1485, 0.9248], ["O", 0.1389, 0.6189, 0.7742], ["O", 0.2138, 0.7788, 0.9238], ["O", 0.3738, 0.3775, 0.9857], ["Ta", 0.1686, 0.0095, 0.6821], ["O", 0.8553, 0.2856, 0.7702], ["O", 0.87, 0.8653, 0.4354], ["Ti", 0.025, 0.1943, 0.5936], ["Ti", 0.6516, 0.5305, 0.5917], ["O", 0.8698, 0.3749, 0.4444], ["Ti", 0.6121, 0.8742, 0.7258], ["Ti", 0.5237, 0.6781, 0.8417], ["Ti", 0.7367, 0.4559, 0.6807], ["O", 0.8193, 0.4802, 0.8704], ["O", 0.8046, 0.8242, 0.6816], ["O", 0.3762, 0.99, 0.8751], ["Ta", 0.1092, 0.6385, 0.9176], ["O", 0.0126, 0.3466, 0.6175], ["Ti", 0.7144, 0.2265, 0.6212], ["O", 0.5567, 0.1971, 0.6429], ["Ti", 0.9056, 0.6761, 0.6805], ["Ti", 0.0517, 0.9198, 0.8387], ["Ti", 0.4767, 0.6189, 0.6644], ["Ti", 0.7618, 0.1963, 0.7361], ["Ti", 0.4449, 0.4022, 0.5163], ["O", 0.5653, 0.7548, 0.6882], ["O", 0.2867, 0.4562, 0.5188], ["O", 0.1034, 0.1038, 0.6409], ["O", 0.5155, 0.0315, 0.4768], ["O", 0.7971, 0.5144, 0.9499], ["O", 0.2448, 0.1907, 0.4792], ["O", 0.049, 0.6739, 0.6501], ["O", 0.2285, 0.5427, 0.9516], ["O", 0.2463, 0.8707, 0.6545], ["O", 0.2139, 0.2591, 0.8928], ["O", 0.2234, 0.69, 0.4774], ["O", 0.9832, 0.7682, 0.5217], ["O", 0.7455, 0.8454, 0.7624], ["O", 0.6947, 0.2279, 0.4734], ["Ta", 0.7365, 0.8943, 0.8681], ["O", 0.7394, 0.2787, 0.9206], ["O", 0.9686, 0.0361, 0.5594], ["O", 0.0223, 0.5262, 0.5471], ["O", 0.7599, 0.3899, 0.6118], ["O", 0.9416, 0.674, 0.9028], ["O", 0.8472, 0.5224, 0.788], ["O", 0.4097, 0.0882, 0.8029], ["O", 0.9094, 0.5043, 0.7029], ["O", 0.0354, 0.9854, 0.4778], ["O", 0.6236, 0.6343, 0.9853], ["O", 0.3778, 0.0803, 0.59], ["O", 0.1197, 0.3878, 0.7361], ["Ti", 0.6884, 0.7995, 0.6331], ["O", 0.3577, 0.0509, 0.6872], ["O", 0.229, 0.9825, 0.5286], ["Ti", 0.4617, 0.0907, 0.7417], ["O", 0.727, 0.048, 0.9603], ["O", 0.1575, 0.1118, 0.733], ["Ti", 0.349, 0.8686, 0.9201], ["O", 0.425, 0.5532, 0.7158], ["O", 0.2237, 0.653, 0.5673], ["O", 0.1233, 0.1313, 0.9871], ["O", 0.398, 0.6006, 0.8047], ["O", 0.4672, 0.7969, 0.9533], ["O", 0.8435, 0.1246, 0.6204], ["Ti", 0.8798, 0.3699, 0.9194], ["Ta", 0.2409, 0.6806, 0.8185], ["Ta", 0.1195, 0.3761, 0.8624], ["O", 0.8466, 0.0569, 0.7297], ["O", 0.1073, 0.8523, 0.5864], ["O", 0.7956, 0.7311, 0.8391], ["Ti", 0.5469, 0.2462, 0.8187], ["O", 0.0088, 0.5579, 0.4712], ["O", 0.0401, 0.9047, 0.6997], ["Ti", 0.8991, 0.6335, 0.5132], ["Ti", 0.0701, 0.9235, 0.5324], ["Ti", 0.6174, 0.1264, 0.5099], ["O", 0.2192, 0.2687, 0.8148], ["O", 0.7526, 0.2817, 0.6848], ["O", 0.2988, 0.9853, 0.9582]]}, "structure_after_r2scan": {"lattice_angstrom": [[10.88, 0.0, 0.0], [0.0, 10.88, 0.0], [0.0, 0.0, 31.666]], "sites_fractional": [["Si", 0.9826, 0.9735, 0.4285], ["Si", 0.2767, 0.2595, 0.4318], ["Si", 0.9728, 0.4831, 0.4286], ["Si", 0.2721, 0.7623, 0.4305], ["Si", 0.472, 0.9741, 0.4313], ["Si", 0.7695, 0.2765, 0.428], ["Si", 0.483, 0.4724, 0.4259], ["Si", 0.78, 0.7594, 0.4283], ["Si", 0.1267, 0.3717, 0.3918], ["Si", 0.375, 0.1191, 0.3867], ["Si", 0.1279, 0.8692, 0.3874], ["Si", 0.3763, 0.6222, 0.387], ["Si", 0.6269, 0.3725, 0.3838], ["Si", 0.8772, 0.1252, 0.3892], ["Si", 0.6234, 0.8688, 0.3914], ["Si", 0.8762, 0.621, 0.3827], ["Si", 0.0018, 0.2501, 0.3454], ["Si", 0.2475, 0.9981, 0.3436], ["Si", 0.003, 0.7492, 0.3427], ["Si", 0.2468, 0.4977, 0.3451], ["Si", 0.4988, 0.2453, 0.3431], ["Si", 0.7474, 0.9991, 0.3462], ["Si", 0.5017, 0.7489, 0.3445], ["Si", 0.7478, 0.4999, 0.3416], ["Si", 0.125, 0.125, 0.3006], ["Si", 0.375, 0.375, 0.3006], ["Si", 0.125, 0.625, 0.3006], ["Si", 0.375, 0.875, 0.3006], ["Si", 0.625, 0.125, 0.3006], ["Si", 0.875, 0.375, 0.3006], ["Si", 0.625, 0.625, 0.3006], ["Si", 0.875, 0.875, 0.3006], ["Si", 0.0, 0.0, 0.2577], ["Si", 0.25, 0.25, 0.2577], ["Si", 0.0, 0.5, 0.2577], ["Si", 0.25, 0.75, 0.2577], ["Si", 0.5, 0.0, 0.2577], ["Si", 0.75, 0.25, 0.2577], ["Si", 0.5, 0.5, 0.2577], ["Si", 0.75, 0.75, 0.2577], ["Si", 0.125, 0.375, 0.2147], ["Si", 0.375, 0.125, 0.2147], ["Si", 0.125, 0.875, 0.2147], ["Si", 0.375, 0.625, 0.2147], ["Si", 0.625, 0.375, 0.2147], ["Si", 0.875, 0.125, 0.2147], ["Si", 0.625, 0.875, 0.2147], ["Si", 0.875, 0.625, 0.2147], ["Si", 0.0, 0.25, 0.1718], ["Si", 0.25, 0.0, 0.1718], ["Si", 0.0, 0.75, 0.1718], ["Si", 0.25, 0.5, 0.1718], ["Si", 0.5, 0.25, 0.1718], ["Si", 0.75, 0.0, 0.1718], ["Si", 0.5, 0.75, 0.1718], ["Si", 0.75, 0.5, 0.1718], ["Si", 0.125, 0.125, 0.1288], ["Si", 0.375, 0.375, 0.1288], ["Si", 0.125, 0.625, 0.1288], ["Si", 0.375, 0.875, 0.1288], ["Si", 0.625, 0.125, 0.1288], ["Si", 0.875, 0.375, 0.1288], ["Si", 0.625, 0.625, 0.1288], ["Si", 0.875, 0.875, 0.1288], ["Si", 0.002, 0.0004, 0.0877], ["Si", 0.247, 0.2535, 0.0864], ["Si", 0.998, 0.501, 0.0853], ["Si", 0.2519, 0.75, 0.0846], ["Si", 0.4983, 0.0017, 0.0845], ["Si", 0.748, 0.2534, 0.0841], ["Si", 0.5025, 0.501, 0.0838], ["Si", 0.7415, 0.7548, 0.087], ["Si", 0.1263, 0.3801, 0.0416], ["Si", 0.3703, 0.1291, 0.0431], ["Si", 0.1283, 0.8816, 0.0435], ["Si", 0.3778, 0.6281, 0.0399], ["Si", 0.6276, 0.3781, 0.0369], ["Si", 0.8789, 0.1248, 0.045], ["Si", 0.6224, 0.8779, 0.0401], ["Si", 0.8647, 0.628, 0.0459], ["Si", 0.0197, 0.2311, 0.0027], ["Si", 0.2249, 0.0303, 0.9995], ["Si", 0.9759, 0.7724, 0.0089], ["Si", 0.2746, 0.4804, 0.9986], ["Si", 0.4724, 0.2694, 0.9993], ["Si", 0.7813, 0.9782, 0.0028], ["Si", 0.516, 0.7382, 0.9952], ["Si", 0.7286, 0.5381, 0.9963], ["O", 0.1487, 0.0604, 0.8409], ["Ti", 0.2113, 0.2726, 0.7516], ["O", 0.5062, 0.4036, 0.7868], ["O", 0.8013, 0.5738, 0.554], ["O", 0.5445, 0.4729, 0.5578], ["O", 0.7961, 0.8803, 0.5886], ["Ta", 0.188, 0.7624, 0.615], ["Ti", 0.5116, 0.5446, 0.757], ["O", 0.7891, 0.632, 0.6433], ["O", 0.0417, 0.4591, 0.9089], ["O", 0.6036, 0.1813, 0.7632], ["O", 0.3704, 0.2568, 0.7362], ["O", 0.5953, 0.7015, 0.6027], ["O", 0.5331, 0.5061, 0.4732], ["O", 0.6093, 0.615, 0.8759], ["O", 0.3734, 0.7629, 0.8604], ["Ti", 0.2948, 0.1456, 0.5314], ["O", 0.4862, 0.9297, 0.7577], ["O", 0.5156, 0.1966, 0.9565], ["Ti", 0.7817, 0.6995, 0.7805], ["O", 0.7778, 0.6883, 0.474], ["Ta", 0.0085, 0.5261, 0.7531], ["O", 0.7301, 0.8036, 0.9121], ["O", 0.5865, 0.5044, 0.6452], ["Ti", 0.4108, 0.93, 0.8179], ["O", 0.025, 0.4359, 0.8071], ["O", 0.5724, 0.8585, 0.8344], ["O", 0.4454, 0.2419, 0.8582], ["O", 0.9257, 0.7135, 0.7383], ["O", 0.343, 0.6695, 0.635], ["O", 0.6743, 0.1749, 0.5656], ["O", 0.9491, 0.2926, 0.9622], ["O", 0.1041, 0.7906, 0.8405], ["O", 0.8817, 0.8736, 0.9876], ["O", 0.0398, 0.6827, 0.974], ["Ti", 0.9084, 0.9237, 0.729], ["O", 0.2885, 0.8485, 0.7918], ["Ta", 0.4716, 0.0686, 0.6346], ["O", 0.5855, 0.0463, 0.6994], ["O", 0.1902, 0.5565, 0.8591], ["O", 0.3828, 0.3658, 0.4423], ["Ti", 0.2921, 0.1623, 0.8523], ["O", 0.6447, 0.05, 0.8781], ["Ti", 0.1818, 0.5989, 0.5191], ["O", 0.5887, 0.9477, 0.6223], ["O", 0.9511, 0.2992, 0.8633], ["O", 0.9301, 0.3035, 0.5479], ["O", 0.6626, 0.5199, 0.7239], ["O", 0.7004, 0.3033, 0.8326], ["Ti", 0.785, 0.6311, 0.8986], ["O", 0.6135, 0.6646, 0.785], ["O", 0.4591, 0.2459, 0.5214], ["O", 0.3705, 0.8694, 0.444], ["O", 0.1787, 0.2245, 0.5618], ["O", 0.9811, 0.945, 0.7794], ["Ti", 0.8034, 0.038, 0.5663], ["O", 0.7325, 0.0162, 0.5154], ["O", 0.8909, 0.9694, 0.8627], ["Ti", 0.9287, 0.4413, 0.5759], ["Ti", 0.8465, 0.3819, 0.8217], ["Ti", 0.6477, 0.1477, 0.926], ["O", 0.1398, 0.63, 0.7715], ["O", 0.2051, 0.7734, 0.9171], ["O", 0.3739, 0.3746, 0.9847], ["Ta", 0.1729, 0.0286, 0.6776], ["O", 0.8477, 0.2986, 0.7666], ["O", 0.8724, 0.8746, 0.4352], ["Ti", 0.0328, 0.214, 0.5887], ["Ti", 0.6589, 0.5485, 0.5877], ["O", 0.8696, 0.3802, 0.4429], ["Ti", 0.6092, 0.8945, 0.722], ["Ti", 0.5201, 0.688, 0.8388], ["Ti", 0.7381, 0.4781, 0.6772], ["O", 0.8192, 0.4899, 0.8682], ["O", 0.8191, 0.8401, 0.6762], ["O", 0.3632, 0.9975, 0.8717], ["Ta", 0.106, 0.6313, 0.9225], ["O", 0.0203, 0.3625, 0.616], ["Ti", 0.7169, 0.2462, 0.6173], ["O", 0.5575, 0.2137, 0.6377], ["Ti", 0.9145, 0.6909, 0.6762], ["Ti", 0.0368, 0.9451, 0.833], ["Ti", 0.4812, 0.6388, 0.66], ["Ti", 0.7552, 0.2117, 0.7321], ["Ti", 0.4488, 0.4159, 0.5136], ["O", 0.5708, 0.7753, 0.6834], ["O", 0.2931, 0.4734, 0.5192], ["O", 0.1049, 0.1213, 0.6371], ["O", 0.512, 0.0408, 0.4755], ["O", 0.7973, 0.5169, 0.9486], ["O", 0.2469, 0.1996, 0.4775], ["O", 0.0605, 0.6878, 0.6475], ["O", 0.2257, 0.5395, 0.9544], ["O", 0.2568, 0.8957, 0.6476], ["O", 0.2118, 0.2693, 0.8884], ["O", 0.2236, 0.6946, 0.473], ["O", 0.9935, 0.7848, 0.5164], ["O", 0.7457, 0.8598, 0.7554], ["O", 0.6935, 0.2346, 0.4705], ["Ta", 0.7324, 0.9018, 0.8662], ["O", 0.7398, 0.2808, 0.9176], ["O", 0.9689, 0.0604, 0.5548], ["O", 0.0345, 0.5518, 0.5491], ["O", 0.7679, 0.409, 0.6093], ["O", 0.9439, 0.6765, 0.9], ["O", 0.8462, 0.5385, 0.7846], ["O", 0.3903, 0.0954, 0.7975], ["O", 0.9112, 0.519, 0.699], ["O", 0.038, 0.0033, 0.4746], ["O", 0.6219, 0.6364, 0.9817], ["O", 0.3865, 0.0897, 0.586], ["O", 0.1178, 0.4036, 0.7323], ["Ti", 0.6999, 0.8164, 0.6284], ["O", 0.3596, 0.0721, 0.6843], ["O", 0.231, 0.9929, 0.5268], ["Ti", 0.4554, 0.1081, 0.7389], ["O", 0.7322, 0.0477, 0.9603], ["O", 0.1589, 0.1308, 0.7287], ["Ti", 0.3408, 0.8689, 0.9171], ["O", 0.4238, 0.5743, 0.7108], ["O", 0.2373, 0.6887, 0.5621], ["O", 0.12, 0.1306, 0.9852], ["O", 0.3958, 0.6132, 0.8007], ["O", 0.4573, 0.7951, 0.9512], ["O", 0.8446, 0.1442, 0.6178], ["Ti", 0.8791, 0.3709, 0.9182], ["Ta", 0.2344, 0.695, 0.8174], ["Ta", 0.1162, 0.3859, 0.8585], ["O", 0.8399, 0.0738, 0.7212], ["O", 0.0949, 0.8712, 0.5851], ["O", 0.7982, 0.7521, 0.8332], ["Ti", 0.5494, 0.268, 0.8146], ["O", 0.0078, 0.56, 0.4717], ["O", 0.0486, 0.9208, 0.696], ["Ti", 0.9045, 0.6501, 0.5105], ["Ti", 0.0708, 0.9417, 0.5282], ["Ti", 0.6147, 0.1382, 0.5073], ["O", 0.2143, 0.2868, 0.8109], ["O", 0.7434, 0.3036, 0.6829], ["O", 0.2852, 0.9789, 0.9558]]}, "definitions": "The barrier for holes is the channel's valence edge less the insulator's, and that for electrons is the insulator's conduction edge less the channel's. By our own rule, the glass's valence edge passes over one filled level for every 20 anions, which in oxides usually puts it 0.2 to 0.7 eV under the highest, and with nitrogen can put it further. Its conduction edge passes over up to as many empty levels that are spread over fewer than ten atoms.", "run_times": ["r²SCAN and HSE06 on the channel's crystal in our DFT code (8 atoms): 26 s on 16 vCPUs (Intel Xeon).", "melt, quench and vibrations of the glass with PET-MAD, 6 runs (93 atoms): 1,829 to 2,070 s each on 4 vCPUs (AMD EPYC).", "r²SCAN relaxation of the glass in our DFT code, 6 runs (93 atoms): 192 to 493 s each on 16 vCPUs (AMD EPYC, Intel Xeon).", "levels of the glass in our DFT code, once with HSE06 and twice with dielectric-dependent PBE0, 6 runs (93 atoms): 245 to 669 s each on 16 vCPUs (AMD EPYC, Intel Xeon).", "melt and quench of the insulator on the channel with PET-MAD, 10 runs (228 atoms): 620 to 2,081 s each on 16 vCPUs (AMD EPYC, Intel Xeon).", "r²SCAN relaxation of the stack in our DFT code, 10 runs (228 atoms): 152 to 495 s each on 16 vCPUs (AMD EPYC, Intel Xeon)."]}